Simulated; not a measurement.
{"formula": "CaBiGaO5", "space_group": "C2/c", "property": "large polarons", "method": {"name": "r²SCAN, by Fröhlich's model and Feynman's solution of it, from the band masses, the Born charges and the vibrations at Γ", "program": "dft", "known_error": "In our tests on six simple semiconductors and halides, the electrons' coupling lay within 20% of the value that follows from measurements in five (listed by Devreese, arXiv:cond-mat/0004497) and was half of it in CuCl (whose measured phonon we took from memory), and holes, edges of d or f bands and compounds of Pb, Bi or Po weren't tested."}, "notes": ["Spin–orbit coupling is left out. Where an edge is made of the levels of Bi, other than s levels, it can change that carrier's mass severalfold, and the other values change with the mass.", "Masses are in electron masses, at the polar phonons' energy from each band edge, and α is the Fröhlich coupling. The model leaves out short-range forces, which can trap a carrier whatever its α.", "Here k is in the reciprocal vectors of the cell that is given.", "The remaining notes are on the crystal's structure and ground state.", "The gap in r²SCAN is typically 20 to 30% too narrow, by our tests."], "caution": "Some of these results are doubtful; see the notes after them.", "structure": {"cell": {"a": 6.861, "b": 9.309, "c": 7.537, "beta": 114.34}, "sites": [["Ca", "4e", 0, 0.339, 0.25], ["Bi", "4a", 0, 0, 0], ["Ga", "4e", 0, 0.6855, 0.25], ["O", "4e", 0, 0.0924, 0.25], ["O", "8f", 0.1185, 0.2044, 0.6176], ["O", "8f", 0.1801, 0.4461, 0.9244]], "relaxed_in": "r²SCAN", "starting_structure": "a calculated one from the Alexandria database"}, "values": {"electron_frohlich_coupling": null, "electron_polaron_binding_meV": null, "electron_polaron_mass_m_e": null, "hole_frohlich_coupling": null, "hole_polaron_binding_meV": null, "hole_polaron_mass_m_e": null, "mean_longitudinal_polar_phonon_meV": null}, "ground_state": {"method": "r²SCAN", "program": "dft", "energy_above_hull_meV_per_atom": 2, "magnetic_order": "none"}, "notes_on_the_results": {"notes": ["A vibration at Γ is imaginary, at 42i cm⁻¹, so the crystal would distort. That vibration's kinetic energy is 78% Ca and 20% O.", "ε∞ is 4.26. What follows is for the undistorted crystal, and leaves out any vibration that stays imaginary with the long wave's own field. By the others, 1/ε∞ − 1/ε₀, as a mean over directions, is 0.196. The longitudinal polar modes that screen most lie between 6 and 90 meV. One mean stands for them only roughly. Of all this, only ε∞ counts as a value.", "Electrons, at Γ: the conductivity mass is 0.38, and α uses ⟨√m⟩² = 0.38. Summed over the polar modes, α is 2.80, and with a mean phonon of 33 meV the length √(ħ/2mω) is 17.4 Å. The polaron is bound by 96.6 meV, and its mass is 0.67. None of these numbers for the electrons counts as a value, since the crystal would distort.", "Holes, at Γ: the conductivity mass is 2.3, and α uses ⟨√m⟩² = 2.6. Summed over the polar modes, α is 7.42, and with a mean phonon of 33 meV the length √(ħ/2mω) is 6.7 Å. The polaron is bound by 286 meV, and its mass is 100. With the band's anisotropy, the coupling is taken to add to the polaron's mass as α = 8.48 would in a round band. By direction and band, the masses run from about 1.2 to 5.9 or more, so one mass stands for them only roughly. The polaron's binding and mass are unsure, since so strongly coupled a carrier may well trap itself and hop, which a large polaron's model doesn't describe. Another valley at a point near k = (0.5, 0.5, 0), 0.06 eV further from the gap, is left out. None of these numbers for the holes counts as a value, since the crystal would distort."]}, "run_times": {"this_property": ["r²SCAN DFPT Γ-point phonons, permittivity and Born charges with their ground state (16 atoms, 84 k-points, further k-points of its own for the field's response): 78 s on 16 vCPUs (AMD EPYC).", "r²SCAN single point with band energies (16 atoms, 45 k-points, bands at 105 k-points): 13 s on 16 vCPUs (AMD EPYC).", "r²SCAN single point with band energies, 3 runs (16 atoms, 45 k-points, bands at 25 k-points): 13 to 17 s each on 4 vCPUs (AMD EPYC), summing to 43 s.", "Together these used 27 vCPU-minutes."]}}